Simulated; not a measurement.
{"series": "Selective deposition: a molecule's loss from a layer of benzotriazole on amorphous Si₃N₄ with 4.3 NH₂ and 4.3 NH per nm², by each co-reactant", "what_changes": "the co-reactant", "about": "These values are gathered from the members' own records, and the series may have further members that aren't given here. A pair of members is compared in the methods that have both. The methods disagree on it if two put it in opposite orders, each by more than any stated margin, and it's otherwise too close to tell if one is within that margin. Signs are counted likewise. A percentage is null where the mean size is within the margin. Agreement between methods doesn't show that they're right.", "quantities": [{"quantity": "the energy of the fastest reaction's top, from the reactants, in eV", "methods_and_checks": ["Each member is the first loss from one small, full layer, of a molecule from its better-held half (or of the nearest pairs, for a disulfide). A molecule's going back as it came is left out of the losses by heat. Which sorts were searched depends on what lies near those molecules, such as a proton of the face's, so a difference between members may be their packings' doing. A lower path, or another reaction altogether, may exist. Plane-wave PAW DFT on slabs in the DFT code. Learned potentials proposed the structures, r²SCAN+rVV10 converged them, and any other method is a single point on those. Energies have no zero-point terms. The fastest of the searched reactions is taken for each member, by transition-state theory at 250 °C and 10 Pa, so its sort can change along the series. No rate can exceed the gas's collisions with a site. A star marks what is bound to the surface, and an amorphous face is one small patch, whose sites may not be typical. A product can fall back until its by-product leaves, or until a further step uses it up, which is assumed to take a second. An H atom that splits off an arriving molecule on a metal is assumed not to return. This method's transition states missed our check against measurements: r²SCAN+rVV10 put 18 of 19, mostly of small molecules on silicon and metals, lower against the gas than experiments do, and was off by 0.38 eV on average (76% of their mean size, or 3.7 decades in a rate at 250 °C), and rev-vdW-DF2 by 0.30 eV (59%). A second check judged r²SCAN+rVV10's mean errors by pass marks that we fixed beforehand. Its measurements are mostly of small molecules, and its desorptions mostly of weakly bound ones, near 200 K. The 55 free-energy barriers to desorption from metals were 22% off, mostly too high, which passes, but is no better than guessing one value for all (rev-vdW-DF2 was 30% off, mostly too low, and misses). Without Au and Ag r²SCAN+rVV10's error is 32%, which would miss. The 31 on bare oxides and graphite were 18% off, which passes (rev-vdW-DF2 was 29% off, and misses). The 20 prefactors of desorption were 1.5 decades off, mostly too high, which only just passes, but is no better than guessing one value for all. The 16 free-energy barriers to a first reaction on metals were 26% off, mostly too low, which misses (rev-vdW-DF2 was 26% off, mostly too low, and misses). The 14 free-energy barriers to a layer's decomposition on metals were 51% off, mostly too high, which misses, and is no better than guessing one value for all (rev-vdW-DF2 was 50% off, and misses). The worst was four times too high, in a perfect layer that left its fragments no free site, and 3 more layers gave no value. The 10 chances that a precursor reacts at a collision were 4.2 decades off, too high in 8, which misses, and is no better than guessing one value for all (rev-vdW-DF2 was 4.0 decades off, too high in 8, and misses). About half of those references are our estimates from the dose that saturates a face, whereas the calculation is for its best site. The 12 chances that H₂ or CH₄ reacts at a collision with a metal were 1.6 decades off, too high in 12, which passes (rev-vdW-DF2 was 1.0 decades off, too high in 10, and passes). The 43 full layers' densities were 27% off, which misses. On metals the outcome was right for 42 of 43 molecules that react on heating, and 18 of 27 that leave whole, which misses. Another 5 of its slowest cases hadn't ended. No rate was checked for a precursor of Mo, Ru or Hf, on a native oxide, or for any precursor on a layer. These are calculated steps on ideal slabs, and no forecast of whether or where a film grows, even where the methods agree. A rule that we built on such steps called 22 of 50 published cases of selective deposition rightly (44%), where always saying “no selectivity” gets 25."], "members": [{"member": "H₂ [hydrogen]", "note": "C₆H₄N₃* + H₂ → benzotriazole + H*. The layer is crowded, in that its weakest molecule gains 0.5 eV less than a lone one in r²SCAN+rVV10. Any one molecule's loss can relieve that, so a fast loss may only thin the layer.", "r²SCAN+rVV10": 2.23, "rev-vdW-DF2": 2.19, "optB88-vdW": 2.26, "HSE06-D3(BJ)": 2.19, "ωB97M-V": 2.42}, {"member": "H₂O [water]", "note": "C₆H₄N₃* + H₂O → benzotriazole + OH*. One of its bonds parts where no saddle was located, so its saddle is that of another stage. The layer is crowded, in that its weakest molecule gains 0.5 eV less than a lone one in r²SCAN+rVV10. Any one molecule's loss can relieve that, so a fast loss may only thin the layer. ", "r²SCAN+rVV10": 1.11, "rev-vdW-DF2": 1.13, "optB88-vdW": 1.09, "HSE06-D3(BJ)": 1.26, "ωB97M-V": 1.12}], "agreement": {"margin": 0.03, "all methods": {"on_each_member's_sign": {"agree": 2, "disagree": 0}, "on_each_pair's_order": {"agree": 1, "disagree": 0}}, "rev-vdW-DF2 against r²SCAN+rVV10": {"on_each_member's_sign": {"agree": 2, "disagree": 0}, "on_each_pair's_order": {"agree": 1, "disagree": 0}, "mean_difference": -0.01, "mean_absolute_difference_as_percent_of_the_mean_size": 1.8, "mean_absolute_difference_in_changes_between_members_as_percent_of_their_mean_size": 5.4}, "optB88-vdW against r²SCAN+rVV10": {"on_each_member's_sign": {"agree": 2, "disagree": 0}, "on_each_pair's_order": {"agree": 1, "disagree": 0}, "mean_difference": 0.005, "mean_absolute_difference_as_percent_of_the_mean_size": 1.5, "mean_absolute_difference_in_changes_between_members_as_percent_of_their_mean_size": 4.5}, "HSE06-D3(BJ) against r²SCAN+rVV10": {"on_each_member's_sign": {"agree": 2, "disagree": 0}, "on_each_pair's_order": {"agree": 1, "disagree": 0}, "mean_difference": 0.055, "mean_absolute_difference_as_percent_of_the_mean_size": 5.7, "mean_absolute_difference_in_changes_between_members_as_percent_of_their_mean_size": 17.0}, "ωB97M-V against r²SCAN+rVV10": {"on_each_member's_sign": {"agree": 2, "disagree": 0}, "on_each_pair's_order": {"agree": 1, "disagree": 0}, "mean_difference": 0.1, "mean_absolute_difference_as_percent_of_the_mean_size": 6.0, "mean_absolute_difference_in_changes_between_members_as_percent_of_their_mean_size": 16.1}}}, {"quantity": "the fastest reaction's barrier from the bound molecule, in eV", "methods_and_checks": ["Each member is the first loss from one small, full layer, of a molecule from its better-held half (or of the nearest pairs, for a disulfide). A molecule's going back as it came is left out of the losses by heat. Which sorts were searched depends on what lies near those molecules, such as a proton of the face's, so a difference between members may be their packings' doing. A lower path, or another reaction altogether, may exist. Plane-wave PAW DFT on slabs in the DFT code. Learned potentials proposed the structures, r²SCAN+rVV10 converged them, and any other method is a single point on those. Energies have no zero-point terms. The fastest of the searched reactions is taken for each member, by transition-state theory at 250 °C and 10 Pa, so its sort can change along the series. No rate can exceed the gas's collisions with a site. A star marks what is bound to the surface, and an amorphous face is one small patch, whose sites may not be typical. A product can fall back until its by-product leaves, or until a further step uses it up, which is assumed to take a second. An H atom that splits off an arriving molecule on a metal is assumed not to return. This method's transition states missed our check against measurements: r²SCAN+rVV10 put 18 of 19, mostly of small molecules on silicon and metals, lower against the gas than experiments do, and was off by 0.38 eV on average (76% of their mean size, or 3.7 decades in a rate at 250 °C), and rev-vdW-DF2 by 0.30 eV (59%). A second check judged r²SCAN+rVV10's mean errors by pass marks that we fixed beforehand. Its measurements are mostly of small molecules, and its desorptions mostly of weakly bound ones, near 200 K. The 55 free-energy barriers to desorption from metals were 22% off, mostly too high, which passes, but is no better than guessing one value for all (rev-vdW-DF2 was 30% off, mostly too low, and misses). Without Au and Ag r²SCAN+rVV10's error is 32%, which would miss. The 31 on bare oxides and graphite were 18% off, which passes (rev-vdW-DF2 was 29% off, and misses). The 20 prefactors of desorption were 1.5 decades off, mostly too high, which only just passes, but is no better than guessing one value for all. The 16 free-energy barriers to a first reaction on metals were 26% off, mostly too low, which misses (rev-vdW-DF2 was 26% off, mostly too low, and misses). The 14 free-energy barriers to a layer's decomposition on metals were 51% off, mostly too high, which misses, and is no better than guessing one value for all (rev-vdW-DF2 was 50% off, and misses). The worst was four times too high, in a perfect layer that left its fragments no free site, and 3 more layers gave no value. The 10 chances that a precursor reacts at a collision were 4.2 decades off, too high in 8, which misses, and is no better than guessing one value for all (rev-vdW-DF2 was 4.0 decades off, too high in 8, and misses). About half of those references are our estimates from the dose that saturates a face, whereas the calculation is for its best site. The 12 chances that H₂ or CH₄ reacts at a collision with a metal were 1.6 decades off, too high in 12, which passes (rev-vdW-DF2 was 1.0 decades off, too high in 10, and passes). The 43 full layers' densities were 27% off, which misses. On metals the outcome was right for 42 of 43 molecules that react on heating, and 18 of 27 that leave whole, which misses. Another 5 of its slowest cases hadn't ended. No rate was checked for a precursor of Mo, Ru or Hf, on a native oxide, or for any precursor on a layer. These are calculated steps on ideal slabs, and no forecast of whether or where a film grows, even where the methods agree. A rule that we built on such steps called 22 of 50 published cases of selective deposition rightly (44%), where always saying “no selectivity” gets 25."], "members": [{"member": "H₂ [hydrogen]", "note": "C₆H₄N₃* + H₂ → benzotriazole + H*. The layer is crowded, in that its weakest molecule gains 0.5 eV less than a lone one in r²SCAN+rVV10. Any one molecule's loss can relieve that, so a fast loss may only thin the layer.", "r²SCAN+rVV10": 2.35, "rev-vdW-DF2": 2.33, "optB88-vdW": 2.45, "HSE06-D3(BJ)": 2.33, "ωB97M-V": 2.59}, {"member": "H₂O [water]", "note": "C₆H₄N₃* + H₂O → benzotriazole + OH*. One of its bonds parts where no saddle was located, so its saddle is that of another stage. The layer is crowded, in that its weakest molecule gains 0.5 eV less than a lone one in r²SCAN+rVV10. Any one molecule's loss can relieve that, so a fast loss may only thin the layer. ", "r²SCAN+rVV10": 1.76, "rev-vdW-DF2": 1.71, "optB88-vdW": 1.74, "HSE06-D3(BJ)": 1.82, "ωB97M-V": 1.72}], "agreement": {"margin": 0.03, "all methods": {"on_each_member's_sign": {"agree": 2, "disagree": 0}, "on_each_pair's_order": {"agree": 1, "disagree": 0}}, "rev-vdW-DF2 against r²SCAN+rVV10": {"on_each_member's_sign": {"agree": 2, "disagree": 0}, "on_each_pair's_order": {"agree": 1, "disagree": 0}, "mean_difference": -0.035, "mean_absolute_difference_as_percent_of_the_mean_size": 1.7, "mean_absolute_difference_in_changes_between_members_as_percent_of_their_mean_size": 5.1}, "optB88-vdW against r²SCAN+rVV10": {"on_each_member's_sign": {"agree": 2, "disagree": 0}, "on_each_pair's_order": {"agree": 1, "disagree": 0}, "mean_difference": 0.04, "mean_absolute_difference_as_percent_of_the_mean_size": 2.9, "mean_absolute_difference_in_changes_between_members_as_percent_of_their_mean_size": 20.3}, "HSE06-D3(BJ) against r²SCAN+rVV10": {"on_each_member's_sign": {"agree": 2, "disagree": 0}, "on_each_pair's_order": {"agree": 1, "disagree": 0}, "mean_difference": 0.02, "mean_absolute_difference_as_percent_of_the_mean_size": 1.9, "mean_absolute_difference_in_changes_between_members_as_percent_of_their_mean_size": 13.6}, "ωB97M-V against r²SCAN+rVV10": {"on_each_member's_sign": {"agree": 2, "disagree": 0}, "on_each_pair's_order": {"agree": 1, "disagree": 0}, "mean_difference": 0.1, "mean_absolute_difference_as_percent_of_the_mean_size": 6.8, "mean_absolute_difference_in_changes_between_members_as_percent_of_their_mean_size": 47.5}}}, {"quantity": "the fastest reaction's effective free-energy barrier G at 250 °C and 10 Pa, in eV, such that its rate for a site is (kT/h) exp(−G/kT)", "methods_and_checks": ["Each member is the first loss from one small, full layer, of a molecule from its better-held half (or of the nearest pairs, for a disulfide). A molecule's going back as it came is left out of the losses by heat. Which sorts were searched depends on what lies near those molecules, such as a proton of the face's, so a difference between members may be their packings' doing. A lower path, or another reaction altogether, may exist. Plane-wave PAW DFT on slabs in the DFT code. Learned potentials proposed the structures, r²SCAN+rVV10 converged them, and any other method is a single point on those. Energies have no zero-point terms. The fastest of the searched reactions is taken for each member, by transition-state theory at 250 °C and 10 Pa, so its sort can change along the series. No rate can exceed the gas's collisions with a site. A star marks what is bound to the surface, and an amorphous face is one small patch, whose sites may not be typical. A product can fall back until its by-product leaves, or until a further step uses it up, which is assumed to take a second. An H atom that splits off an arriving molecule on a metal is assumed not to return. This method's transition states missed our check against measurements: r²SCAN+rVV10 put 18 of 19, mostly of small molecules on silicon and metals, lower against the gas than experiments do, and was off by 0.38 eV on average (76% of their mean size, or 3.7 decades in a rate at 250 °C), and rev-vdW-DF2 by 0.30 eV (59%). A second check judged r²SCAN+rVV10's mean errors by pass marks that we fixed beforehand. Its measurements are mostly of small molecules, and its desorptions mostly of weakly bound ones, near 200 K. The 55 free-energy barriers to desorption from metals were 22% off, mostly too high, which passes, but is no better than guessing one value for all (rev-vdW-DF2 was 30% off, mostly too low, and misses). Without Au and Ag r²SCAN+rVV10's error is 32%, which would miss. The 31 on bare oxides and graphite were 18% off, which passes (rev-vdW-DF2 was 29% off, and misses). The 20 prefactors of desorption were 1.5 decades off, mostly too high, which only just passes, but is no better than guessing one value for all. The 16 free-energy barriers to a first reaction on metals were 26% off, mostly too low, which misses (rev-vdW-DF2 was 26% off, mostly too low, and misses). The 14 free-energy barriers to a layer's decomposition on metals were 51% off, mostly too high, which misses, and is no better than guessing one value for all (rev-vdW-DF2 was 50% off, and misses). The worst was four times too high, in a perfect layer that left its fragments no free site, and 3 more layers gave no value. The 10 chances that a precursor reacts at a collision were 4.2 decades off, too high in 8, which misses, and is no better than guessing one value for all (rev-vdW-DF2 was 4.0 decades off, too high in 8, and misses). About half of those references are our estimates from the dose that saturates a face, whereas the calculation is for its best site. The 12 chances that H₂ or CH₄ reacts at a collision with a metal were 1.6 decades off, too high in 12, which passes (rev-vdW-DF2 was 1.0 decades off, too high in 10, and passes). The 43 full layers' densities were 27% off, which misses. On metals the outcome was right for 42 of 43 molecules that react on heating, and 18 of 27 that leave whole, which misses. Another 5 of its slowest cases hadn't ended. No rate was checked for a precursor of Mo, Ru or Hf, on a native oxide, or for any precursor on a layer. These are calculated steps on ideal slabs, and no forecast of whether or where a film grows, even where the methods agree. A rule that we built on such steps called 22 of 50 published cases of selective deposition rightly (44%), where always saying “no selectivity” gets 25."], "members": [{"member": "H₂ [hydrogen]", "note": "C₆H₄N₃* + H₂ → benzotriazole + H*. In r²SCAN+rVV10 that rate is 10^-19.9 s⁻¹. The layer is crowded, in that its weakest molecule gains 0.5 eV less than a lone one in r²SCAN+rVV10. Any one molecule's loss can relieve that, so a fast loss may only thin the layer.", "r²SCAN+rVV10": 3.42, "rev-vdW-DF2": 3.38, "optB88-vdW": 3.45, "HSE06-D3(BJ)": 3.38, "ωB97M-V": 3.61}, {"member": "H₂O [water]", "note": "C₆H₄N₃* + H₂O → benzotriazole + OH*. One of its bonds parts where no saddle was located, so its saddle is that of another stage. In r²SCAN+rVV10 that rate is 10^-11.5 s⁻¹. The layer is crowded, in that its weakest molecule gains 0.5 eV less than a lone one in r²SCAN+rVV10. Any one molecule's loss can relieve that, so a fast loss may only thin the layer. ", "r²SCAN+rVV10": 2.54, "rev-vdW-DF2": 2.57, "optB88-vdW": 2.52, "HSE06-D3(BJ)": 2.69, "ωB97M-V": 2.56}], "agreement": {"margin": 0.05, "all methods": {"on_each_member's_sign": {"agree": 2, "disagree": 0}, "on_each_pair's_order": {"agree": 1, "disagree": 0}}, "rev-vdW-DF2 against r²SCAN+rVV10": {"on_each_member's_sign": {"agree": 2, "disagree": 0}, "on_each_pair's_order": {"agree": 1, "disagree": 0}, "mean_difference": -0.005, "mean_absolute_difference_as_percent_of_the_mean_size": 1.2, "mean_absolute_difference_in_changes_between_members_as_percent_of_their_mean_size": 8.0}, "optB88-vdW against r²SCAN+rVV10": {"on_each_member's_sign": {"agree": 2, "disagree": 0}, "on_each_pair's_order": {"agree": 1, "disagree": 0}, "mean_difference": 0.005, "mean_absolute_difference_as_percent_of_the_mean_size": 0.8, "mean_absolute_difference_in_changes_between_members_as_percent_of_their_mean_size": 5.7}, "HSE06-D3(BJ) against r²SCAN+rVV10": {"on_each_member's_sign": {"agree": 2, "disagree": 0}, "on_each_pair's_order": {"agree": 1, "disagree": 0}, "mean_difference": 0.055, "mean_absolute_difference_as_percent_of_the_mean_size": 3.2, "mean_absolute_difference_in_changes_between_members_as_percent_of_their_mean_size": 21.6}, "ωB97M-V against r²SCAN+rVV10": {"on_each_member's_sign": {"agree": 2, "disagree": 0}, "on_each_pair's_order": {"agree": 1, "disagree": 0}, "mean_difference": 0.105, "mean_absolute_difference_as_percent_of_the_mean_size": 3.5, "mean_absolute_difference_in_changes_between_members_as_percent_of_their_mean_size": 19.3}}}]}